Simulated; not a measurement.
{"formula": "Cu2InF6", "space_group": "P-1", "property": "Bader charges", "method": {"name": "r²SCAN+U (U = 3 eV on Cu), with Bader's analysis of the density", "program": "our DFT code", "known_error": "In our tests on over 100 crystals, our DFT code's and VASP's mean charges of an element differed by 0.01 e in the median, and by about 0.3 e at most, in perchlorates, where our DFT code's match a calculation with all the electrons."}, "notes": ["Sites are numbered by element in the order of the structure's list, and are given only where an element's atoms differ by 0.05 e or more.", "A Bader charge is not an oxidation state: in a salt it's usually smaller, and in an alloy it also counts how the atoms share the space.", "Our own script averages the atoms' charges, and gives any maximum of the density on a bond between two like atoms of a non-metal or metalloid to those atoms.", "The remaining notes are on the crystal's structure and ground state.", "In our tests on five chlorides and bromides, the gap in r²SCAN with a U was up to 1.5 eV too narrow. We have tested no fluoride, whose gap may be several eV too narrow.", "r²SCAN+U can choose the wrong magnetic order, or give one to a crystal that really has none.", "With a U, an order of the d orbitals can distort a crystal far more than it really does."], "caution": "The crystal's structure or ground state is in some doubt; see the notes after the results.", "values": {"mean_charges_e": {"Cu": 1.14, "In": 2.21, "F": -0.75}, "charges_of_unlike_sites_e": {"Cu1": 0.93, "Cu2": 1.34}, "mean_basin_volumes_Å3": {"Cu": 11.6, "In": 11.2, "F": 13.6}}, "structure": {"cell": {"a": 5.713, "b": 5.819, "c": 7.983, "alpha": 109.36, "beta": 93.84, "gamma": 108.88}, "sites": [["Cu", "2i", 0.2433, 0.6204, 0.1845], ["Cu", "2i", 0.3911, 0.7028, 0.6744], ["In", "1a", 0, 0, 0], ["In", "1b", 0, 0, 0.5], ["F", "2i", 0.0109, 0.1152, 0.7784], ["F", "2i", 0.0999, 0.6815, 0.8714], ["F", "2i", 0.1824, 0.7365, 0.4809], ["F", "2i", 0.3211, 0.3284, 0.5448], ["F", "2i", 0.356, 0.2898, 0.1378], ["F", "2i", 0.4867, 0.0655, 0.7881]], "relaxed_in": "r²SCAN+U (U = 3 eV on Cu)", "starting_structure": "a calculated one from the Alexandria database"}, "ground_state": {"method": "r²SCAN+U", "program": "our DFT code", "energy_above_hull_meV_per_atom": 89, "magnetic_order": "ferromagnetic", "kind_of_order_is_decided_in_this_method": false}, "notes_on_the_results": {"notes": ["The remaining notes are on the crystal's structure and ground state.", "The crystal's relaxation began in space group C2/m with 9 atoms in the primitive cell, and didn't keep that symmetry.", "The lowest calculated mixture of competing phases rests on the fitted energy of Cu, with which that metal's compounds are usually off by 0.1 eV for each of its atoms, and seldom by over 0.3. Alloys and other metal-rich compounds of Cu are left out in r²SCAN+U, and one of them might lower the mixture.", "The magnetic order is undecided, since the lowest states are too close to rank with confidence.", "The gap depends on the order: in r²SCAN+U and on the same k-points, another state, with opposed spins and no net moment, has a gap that is 0.06 eV wider."]}, "run_times": {"this_property": ["Our DFT code, r²SCAN+U single point with Bader charges (36 atoms, 288 k-points, spin-polarised): 3.0 min on 32 vCPUs (AMD EPYC)."]}}